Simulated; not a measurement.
{"formula": "Au2InGa2", "space_group": "P2_1/m", "property": "Bader charges", "method": {"name": "r²SCAN, with Bader's analysis of the density", "program": "our DFT code", "known_error": "In our tests on over 100 crystals, our DFT code's and VASP's mean charges of an element differed by 0.01 e in the median, and by about 0.3 e at most, in perchlorates, where our DFT code's match a calculation with all the electrons."}, "notes": ["Sites are numbered by element in the order of the structure's list, and are given only where an element's atoms differ by 0.05 e or more.", "A Bader charge is not an oxidation state: in a salt it's usually smaller, and in an alloy it also counts how the atoms share the space.", "Our own script averages the atoms' charges, and gives any maximum of the density on a bond between two like atoms of a non-metal or metalloid to those atoms.", "Electrons between the atoms, as in an electride, count as an atom's unless the density has a maximum there.", "The values leave out spin–orbit coupling."], "caution": "The crystal's structure or ground state is in some doubt; see the notes after the results.", "values": {"mean_charges_e": {"Au": -0.85, "In": 0.73, "Ga": 0.49}, "charges_of_unlike_sites_e": {"Au1": -0.79, "Au2": -0.92, "Ga1": 0.51, "Ga2": 0.46}, "mean_basin_volumes_Å3": {"Au": 24.3, "In": 18.5, "Ga": 16.8}}, "structure": {"cell": {"a": 5.139, "b": 4.393, "c": 8.918, "beta": 92.5}, "sites": [["Au", "2e", 0.1738, 0.25, 0.0389], ["Au", "2e", 0.2763, 0.25, 0.6385], ["In", "2e", 0.669, 0.25, 0.1676], ["Ga", "2e", 0.7841, 0.25, 0.5117], ["Ga", "2e", 0.7682, 0.25, 0.8018]], "relaxed_in": "r²SCAN", "starting_structure": "a calculated one from the Alexandria database"}, "ground_state": {"method": "r²SCAN", "program": "our DFT code", "energy_above_hull_meV_per_atom": 91, "magnetic_order": "none"}, "notes_on_the_results": {"notes": ["The remaining notes are on the crystal's structure and ground state.", "The crystal lies 91 meV per atom above another structure of this formula, one from the Materials Project in space group P6_3/mmc."]}, "run_times": {"this_property": ["Our DFT code, r²SCAN single point with Bader charges (10 atoms, 448 k-points): 22 s on 16 vCPUs (Intel Xeon)."]}}